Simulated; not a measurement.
{"material": "amorphous SiO₂/largely crystalline HfO₂ with an oxide layer of 75% Pr and 25% Sc", "family": "dipole layers between amorphous silica and largely crystalline hafnia", "design": {"dopant": "Pr", "codopant": "Sc", "share": 25}, "added_cations_1e14_per_cm2": {"Pr": 5.44, "Sc": 1.81}, "method": "Learned potentials made this structure. NEP89 quenched the two films, and PET-MAD relaxed them, and then, with every mass set to 25 u, melted the middle of the stack at 5000 K, held it at 3200 K for 4.5 ps, cooled it to 1400 K in 9 ps and then to 100 K, and relaxed it. r²SCAN in our DFT code at 500 eV (PAW, Γ point, dipole correction) then relaxed it for up to 12 steps, towards 0.12 eV/Å. Atoms tagged 0 stayed where the potentials put them, and those tagged 2 moved as one body. The undoped stacks' and crystalline oxides' values were calculated beforehand in our DFT code, with the same PAW files. A threshold shift is the vacuum step of a blank, which is the same stack with a layer of HfO₂, less this stack's. The learned potential is poor for open 4f shells, so it melted La in place of Pr, and only the DFT relaxation tells the two apart. There Pr is trivalent, with its 4f electrons held in the core, so their levels are left out of the gap.", "check_against_measurements": "This method missed its check: for six elements, differences between mean shifts were 0.32 V off, where 0.25 was allowed and predicting no change gives 0.44. That supports a large change's direction, and not its size. The other quantities are unchecked. No measured shift was compared for Pr. Measured with Sc alone, in other stacks: −0.05 V for a whole film of its oxide, with fixed charge taken out (Adachi et al., ECS Transactions 11(4), 157, 2007).", "limits": "There is no silicon channel, gate metal or fixed charge, and the layer was put at the interface by hand. The potentials have no explicit long-range electrostatics. PET-MAD's energies favour large dipoles more than r²SCAN's do, so it probably exaggerates differences between layers. The slab's free faces can set its gap. The melt's height is fixed by an assumed volume for each oxide, which the added thickness mostly repeats.", "note": "This is one small glass. Its step scatters from glass to glass by 0.6 to 1.2 V, depending on the layer, so only the mean of many is a prediction. A state's shares are as our DFT code divides it among the atoms, and another division would give other shares.", "caution": "Some of these results are doubtful; see the notes after them.", "zero_of_the_shifts": "The blank only adds HfO₂ to HfO₂, which should shift nothing, yet its vacuum step lies 0.26 ± 0.05 V from that of the stack with no layer, for an unknown cause. So the zero of these shifts is unsure by about that much, and those from the blank were mostly more negative than the measured ones.", "threshold_shift_of_all_cells_V": {"mean": -0.651, "standard_error": 0.072, "cells": 128, "mean_from_the_stack_with_no_layer": -0.387}, "r2SCAN": {"vacuum_step_hafnia_less_silica_eV": -0.07, "slab_gap_eV": 3.611, "highest_filled_state_shares": {"Si": 0.0, "O": 0.96, "Hf": 0.04, "Sc": 0.0, "Pr": 0.0}, "lowest_empty_state_shares": {"Si": 0.02, "O": 0.16, "Hf": 0.0, "Sc": 0.79, "Pr": 0.03}, "threshold_shift_V": -1.546, "largest_force_left_eV_per_angstrom": 0.079, "dopants": {"Pr": {"effective_coordination_number": 4.79, "oxygen_bond_angstrom": 2.388, "share_of_its_oxygens_on_Si": 0.41, "share_of_its_oxygens_on_Hf": 0.64}, "Sc": {"effective_coordination_number": 4.35, "oxygen_bond_angstrom": 2.052, "share_of_its_oxygens_on_Si": 0.56, "share_of_its_oxygens_on_Hf": 0.56}}, "Si_O_Si_bridges": 42, "oxygens_on_one_Si": 12, "O_O_bonds": 0}, "structure_from_the_learned_potentials": {"cell_angstrom": [10.5, 10.5, 29.0], "elements": "Si O Si O O O O O O Si O O O O Si Si O Si O Si O O O O Si O Si Si O O Si O O Si Si Si O O O Si O Si O O O Si Si Si Si O O O O O O O O O O O Si Si O O Si O O Si O O O O Hf O O O O O O O O O O O Hf Hf Hf O Hf O O O O O Hf Hf O O Hf O Hf O O O Hf O O O O Hf Hf O O Hf O O O O Hf Hf O O Hf Hf O O Hf O O Hf O O O Hf Hf O O O Hf O Hf O Hf O Sc O O Pr O Sc Pr Pr O O O Pr O O O Pr O Pr O O", "tags": "11101010110010101110000110000110000010011010110111100110111000100001110011112122211211121222111221212222121122212221211121121112211112211221222211111111111111111111", "positions_angstrom": [[5.674, 8.178, 11.516], [10.227, 1.037, 10.034], [2.901, 9.192, 11.431], [9.895, 1.526, 6.047], [6.289, 7.827, 15.034], [2.95, 8.216, 5.324], [4.181, 8.432, 12.124], [3.954, 6.67, 8.749], [8.492, 0.98, 12.036], [9.83, 1.722, 11.47], [7.539, 0.433, 5.278], [5.524, 9.154, 5.249], [1.609, 8.293, 11.78], [8.316, 4.594, 7.69], [7.258, 0.169, 11.349], [4.426, 3.384, 8.572], [2.677, 2.835, 12.893], [7.284, 4.358, 8.929], [1.911, 2.257, 10.408], [0.412, 2.685, 6.589], [1.203, 8.597, 7.236], [1.874, 0.763, 8.214], [1.94, 2.366, 6.173], [6.157, 3.882, 12.043], [6.099, 5.321, 12.819], [10.326, 4.081, 6.024], [7.068, 9.426, 5.72], [8.041, 10.284, 8.319], [0.317, 2.795, 8.218], [6.206, 6.719, 11.949], [5.048, 8.731, 15.578], [9.375, 7.399, 7.27], [2.1, 6.208, 6.819], [9.219, 7.242, 5.652], [4.06, 9.236, 5.979], [2.875, 1.327, 7.024], [0.539, 1.387, 12.518], [3.12, 4.274, 8.244], [8.546, 5.795, 5.327], [6.001, 2.767, 10.885], [6.724, 9.306, 12.097], [1.636, 7.568, 6.046], [4.681, 5.354, 13.594], [5.764, 4.244, 8.219], [7.207, 2.95, 9.814], [2.063, 1.697, 11.958], [8.265, 1.59, 6.155], [4.244, 8.249, 8.976], [0.11, 7.832, 11.235], [4.571, 3.003, 10.151], [7.629, 10.222, 9.853], [0.289, 7.352, 5.12], [3.415, 0.221, 5.98], [8.038, 5.36, 9.952], [5.586, 8.303, 9.9], [9.588, 9.929, 7.983], [4.499, 2.78, 15.782], [6.032, 1.238, 11.421], [9.495, 8.576, 12.079], [7.849, 1.303, 7.734], [10.303, 8.498, 8.033], [2.657, 5.803, 8.293], [1.381, 5.695, 9.313], [7.112, 9.356, 7.352], [8.732, 4.411, 6.146], [4.313, 8.902, 7.53], [8.168, 8.371, 5.118], [0.975, 1.673, 9.206], [2.805, 0.234, 11.929], [10.449, 8.068, 9.609], [4.19, 2.051, 7.67], [7.878, 3.098, 5.653], [4.923, 9.852, 18.726], [3.817, 3.145, 19.491], [0.817, 5.882, 20.255], [9.586, 0.498, 18.052], [0.733, 4.325, 23.881], [8.887, 8.423, 18.464], [4.235, 4.325, 23.881], [0.734, 9.574, 23.882], [9.486, 1.916, 21.872], [4.188, 0.607, 20.188], [4.276, 5.665, 20.258], [7.734, 9.573, 23.881], [10.282, 9.219, 17.139], [7.919, 4.699, 18.064], [5.863, 6.864, 19.723], [4.236, 9.574, 23.881], [2.468, 4.812, 19.673], [5.985, 9.891, 22.062], [5.983, 1.918, 21.872], [9.486, 9.89, 22.061], [6.489, 8.7, 19.243], [4.423, 10.007, 14.821], [2.3, 1.675, 19.508], [2.484, 8.423, 23.452], [4.231, 7.134, 23.819], [4.118, 7.959, 19.117], [9.486, 3.174, 23.454], [2.36, 5.345, 15.043], [4.235, 5.759, 22.351], [7.737, 4.324, 23.882], [7.737, 7.132, 23.822], [4.236, 1.884, 23.828], [9.792, 7.047, 19.602], [2.484, 4.643, 22.063], [9.692, 5.842, 17.856], [5.852, 9.527, 16.838], [9.486, 4.638, 22.059], [5.985, 3.173, 23.455], [9.486, 8.423, 23.453], [7.641, 1.08, 20.231], [0.735, 7.132, 23.825], [4.236, 0.512, 22.356], [2.479, 7.169, 21.868], [1.186, 3.276, 19.796], [0.736, 1.883, 23.827], [2.404, 5.74, 17.845], [9.446, 1.662, 19.732], [2.597, 7.9, 17.785], [2.487, 1.921, 21.873], [6.689, 3.87, 19.343], [10.242, 1.922, 16.694], [2.485, 3.175, 23.456], [0.681, 0.662, 20.235], [0.863, 8.303, 18.799], [0.709, 5.693, 16.214], [5.986, 4.641, 22.063], [5.986, 7.167, 21.87], [5.698, 2.311, 19.843], [7.89, 6.132, 20.058], [5.736, 1.237, 18.184], [3.162, 9.929, 17.648], [7.736, 0.509, 22.354], [0.734, 5.76, 22.352], [9.971, 5.953, 14.672], [6.459, 6.335, 17.792], [7.735, 1.882, 23.824], [0.736, 0.511, 22.355], [9.177, 3.032, 18.265], [7.737, 5.758, 22.352], [9.488, 7.166, 21.87], [5.985, 8.424, 23.451], [2.486, 9.895, 22.064], [10.06, 5.05, 10.093], [8.706, 1.976, 15.354], [8.787, 8.684, 15.925], [6.463, 1.704, 16.079], [0.563, 0.228, 15.893], [7.322, 8.168, 17.268], [2.856, 0.992, 15.698], [8.423, 7.64, 13.87], [1.066, 7.742, 16.325], [0.248, 3.696, 15.826], [3.129, 9.079, 9.826], [9.144, 3.84, 14.051], [1.738, 1.874, 17.594], [7.398, 5.358, 13.755], [9.761, 3.354, 11.424], [4.724, 5.128, 16.017], [7.042, 4.038, 16.419], [2.442, 5.153, 12.934], [0.065, 6.216, 11.611], [3.987, 7.642, 16.197]]}, "structure_after_r2SCAN": {"cell_angstrom": [10.5, 10.5, 29.0], "elements": "Si O Si O O O O O O Si O O O O Si Si O Si O Si O O O O Si O Si Si O O Si O O Si Si Si O O O Si O Si O O O Si Si Si Si O O O O O O O O O O O Si Si O O Si O O Si O O O O Hf O O O O O O O O O O O Hf Hf Hf O Hf O O O O O Hf Hf O O Hf O Hf O O O Hf O O O O Hf Hf O O Hf O O O O Hf Hf O O Hf Hf O O Hf O O Hf O O O Hf Hf O O O Hf O Hf O Hf O Sc O O Pr O Sc Pr Pr O O O Pr O O O Pr O Pr O O", "tags": "11101010110010101110000110000110000010011010110111100110111000100001110011112122211211121222111221212222121122212221211121121112211112211221222211111111111111111111", "positions_angstrom": [[5.637, 8.208, 11.452], [10.202, 1.07, 10.023], [2.866, 9.171, 11.402], [9.895, 1.526, 6.047], [6.184, 8.055, 14.678], [2.95, 8.216, 5.324], [4.165, 8.462, 12.087], [3.954, 6.67, 8.749], [8.478, 0.978, 12.028], [9.822, 1.717, 11.491], [7.539, 0.433, 5.278], [5.524, 9.154, 5.249], [1.574, 8.298, 11.784], [8.316, 4.594, 7.69], [7.256, 0.164, 11.34], [4.426, 3.384, 8.572], [2.644, 2.72, 12.958], [7.282, 4.349, 8.926], [1.901, 2.274, 10.412], [0.412, 2.685, 6.589], [1.203, 8.597, 7.236], [1.874, 0.763, 8.214], [1.94, 2.366, 6.173], [6.208, 3.886, 12.036], [5.972, 5.393, 12.668], [10.326, 4.081, 6.024], [7.068, 9.426, 5.72], [8.041, 10.284, 8.319], [0.317, 2.795, 8.218], [6.087, 6.685, 11.672], [5.009, 8.951, 15.324], [9.375, 7.399, 7.27], [2.1, 6.208, 6.819], [9.219, 7.242, 5.652], [4.06, 9.236, 5.979], [2.875, 1.327, 7.024], [0.537, 1.291, 12.476], [3.12, 4.274, 8.244], [8.546, 5.795, 5.327], [6.009, 2.766, 10.882], [6.715, 9.293, 12.057], [1.636, 7.568, 6.046], [4.508, 5.39, 13.335], [5.764, 4.244, 8.219], [7.207, 2.938, 9.797], [2.046, 1.648, 11.943], [8.265, 1.59, 6.155], [4.207, 8.257, 8.968], [0.095, 7.839, 11.213], [4.578, 3.019, 10.152], [7.624, 10.232, 9.843], [0.289, 7.352, 5.12], [3.415, 0.221, 5.98], [8.047, 5.343, 9.948], [5.55, 8.426, 9.848], [9.588, 9.929, 7.983], [4.42, 2.966, 15.63], [6.033, 1.24, 11.42], [9.44, 8.607, 11.956], [7.849, 1.303, 7.734], [10.303, 8.498, 8.033], [2.657, 5.803, 8.293], [1.385, 5.682, 9.307], [7.112, 9.356, 7.352], [8.732, 4.411, 6.146], [4.313, 8.902, 7.53], [8.168, 8.371, 5.118], [0.969, 1.677, 9.212], [2.815, 0.22, 11.851], [10.48, 8.049, 9.581], [4.19, 2.051, 7.67], [7.878, 3.098, 5.653], [4.876, 9.972, 18.505], [3.778, 3.272, 19.239], [0.785, 6.018, 20.004], [9.559, 0.593, 17.851], [0.697, 4.476, 23.634], [8.862, 8.553, 18.269], [4.198, 4.476, 23.634], [0.698, 9.725, 23.634], [9.45, 2.067, 21.625], [4.158, 0.748, 19.945], [4.238, 5.797, 20.017], [7.698, 9.724, 23.634], [10.252, 9.331, 16.915], [7.872, 4.788, 17.771], [5.83, 6.953, 19.477], [4.199, 9.725, 23.634], [2.438, 4.942, 19.442], [5.949, 10.042, 21.814], [5.947, 2.069, 21.625], [9.449, 10.042, 21.814], [6.445, 8.799, 19.015], [4.504, 10.344, 14.657], [2.259, 1.812, 19.258], [2.447, 8.574, 23.205], [4.195, 7.284, 23.572], [4.096, 8.06, 18.831], [9.449, 3.325, 23.207], [2.284, 5.401, 14.918], [4.199, 5.91, 22.104], [7.7, 4.475, 23.635], [7.701, 7.283, 23.575], [4.2, 2.035, 23.581], [9.749, 7.17, 19.386], [2.448, 4.794, 21.816], [9.635, 5.951, 17.63], [5.832, 9.642, 16.628], [9.449, 4.789, 21.812], [5.949, 3.324, 23.208], [9.449, 8.574, 23.205], [7.603, 1.239, 19.994], [0.698, 7.283, 23.578], [4.2, 0.663, 22.109], [2.443, 7.32, 21.62], [1.145, 3.411, 19.554], [0.699, 2.034, 23.58], [2.432, 5.872, 17.606], [9.416, 1.787, 19.494], [2.568, 8.04, 17.523], [2.45, 2.072, 21.626], [6.566, 4.036, 19.012], [10.151, 1.993, 16.464], [2.448, 3.326, 23.209], [0.658, 0.797, 19.995], [0.842, 8.424, 18.544], [0.604, 5.798, 16.023], [5.95, 4.792, 21.816], [5.949, 7.318, 21.622], [5.658, 2.446, 19.592], [7.849, 6.253, 19.816], [5.738, 1.335, 17.962], [3.133, 10.089, 17.42], [7.7, 0.66, 22.107], [0.698, 5.912, 22.104], [9.849, 6.055, 14.509], [6.409, 6.447, 17.501], [7.698, 2.033, 23.576], [0.7, 0.662, 22.108], [9.117, 3.146, 18.037], [7.701, 5.909, 22.105], [9.452, 7.317, 21.622], [5.948, 8.575, 23.204], [2.45, 10.046, 21.817], [10.054, 5.03, 10.098], [8.569, 1.934, 15.19], [8.727, 8.804, 15.736], [6.31, 1.685, 15.817], [0.526, 0.332, 15.672], [7.289, 8.297, 17.102], [2.775, 1.23, 15.465], [8.341, 7.729, 13.761], [1.001, 7.827, 16.089], [0.108, 3.784, 15.599], [3.044, 9.029, 9.793], [8.796, 3.964, 14.089], [1.661, 2.029, 17.357], [7.184, 5.591, 13.681], [9.764, 3.352, 11.49], [4.598, 5.286, 15.798], [7.145, 4.128, 16.055], [2.258, 5.048, 12.814], [0.07, 6.218, 11.573], [3.905, 7.874, 15.879]]}, "notes_on_the_results": {"known_limit": "Where our DFT code holds a lanthanide's 4f shell in the core, it uses pslibrary's PAW files with an added f projector. That projector was set by agreement with VASP, so a repeat in VASP isn't wholly independent. "}, "run_times": ["melt and quench of 2 cells with the learned potential PET-MAD, 64 runs (164 atoms): 2,229 to 6,141 s each on 4 vCPUs (AMD EPYC, Intel Xeon).", "r²SCAN relaxation in our DFT code, 128 runs (164 atoms): 141 to 1,591 s each on 16 vCPUs (AMD EPYC, Intel Xeon).", "HSE06 single point in our DFT code, 4 runs (164 atoms): 401 to 1,098 s each on 16 vCPUs (AMD EPYC, Intel Xeon)."]}